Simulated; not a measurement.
{"formula": "CeNi3", "space_group": "P6_3/mmc", "property": "optical response and colour of a metal", "method": {"name": "r²SCAN", "program": "dft", "known_error": "In our tests on 21 metals, its reflectance near 633 nm missed the measured one by 4 percentage points in the median, but by 19 to 28 in copper, TiN and AuAl₂, and in an earlier test by 38 in VN."}, "notes": ["The spectrum is that of independent particles, without local fields or spin–orbit coupling. The free electrons' damping isn't calculated, but taken as 0.1 eV. The transitions between bands are smeared by 0.1 eV, and their lifetimes, which would smooth peaks and dips, are left out.", "A reflectance is a flat surface's at normal incidence, and the colour is that of its mirror reflection in daylight. They and ε are means over polarisations. The film is free-standing and has that mean ε, and the sunlight is AM1.5G. The sphere is far smaller than the wavelength, and a value for a range is a mean over photon energy.", "These are the figures of the magnetic order that is given, and can change much with that order. The plasma energy and colour can be far off if the moments are false. Correlation, which makes the electrons of a narrow f band heavier, is left out, so the real plasma energies are probably lower. r²SCAN misplaces the f levels of Ce, so the transitions from or to them are unreliable.", "The lowest plasmon is taken as the first energy at which ε₁ rises through zero with an ε₂ under 2, or under 5 if that zero is sharp. The strongest peak of energy loss can lie far higher. Over 8 eV ε₁ often grazes zero, so the plasmon can be many eV wide, and another zero could have counted. Its energy hasn't been tested against measurement.", "The remaining notes are on the crystal's structure and ground state.", "r²SCAN leaves the 4f electron of trivalent Ce at the Fermi level, which can make an insulator a metal. A partly filled 4f shell has several states in r²SCAN, and a calculation can end in one that is up to 0.1 eV per atom above the lowest."], "caution": "The crystal's structure or ground state is in some doubt; see the notes after the results.", "structure": {"cell": {"a": 4.888, "c": 16.415}, "sites": [["Ce", "2c", "1/3", "2/3", 0.25], ["Ce", "4f", "1/3", "2/3", 0.0419], ["Ni", "2a", 0, 0, 0], ["Ni", "2b", 0, 0, 0.25], ["Ni", "2d", "1/3", "2/3", 0.75], ["Ni", "12k", 0.166, 0.332, 0.6272]], "relaxed_in": "r²SCAN", "starting_structure": "a measured one from the Crystallography Open Database"}, "values": {"unscreened_plasma_energy_of_free_electrons_eV": 1.85, "least_unscreened_plasma_energy_over_polarisations_eV": 1.63, "polarisation_of_plasmon_and_onset": "along c", "lowest_plasmon_eV": 10.11, "interband_onset_eV": null, "reflectance_percent": {"450 nm": 59, "550 nm": 62, "633 nm": 63, "650 nm": 63}, "permittivity_at_633_nm": {"ε1": -4.4, "ε2": 31}, "interband_ε2": {"0.5 eV": 84, "0.75 eV": 66, "1 eV": 62, "1.25 eV": 48, "1.5 eV": 42, "2 eV": 31, "3 eV": 19, "5 eV": 7.8}, "plasmonic_quality_−ε1/ε2_at_633_nm": 0.14, "colour_CIELAB": {"L*": 83, "a*": 0, "b*": 3, "C*": 3}, "sunlight_absorbed_by_an_opaque_piece_percent": 36, "daylight_through_a_10_nm_film_percent": 16, "width_of_hyperbolic_range_eV": 0.0, "absorption_of_a_small_sphere_in_water_um2_per_um3": {"400 to 700 nm": 12, "700 to 1350 nm": 3.2}, "mean_interband_ε2_from_800_to_2500_nm": 58}, "ground_state": {"method": "r²SCAN", "program": "dft", "energy_above_hull_meV_per_atom": 0, "magnetic_order": "ferromagnetic", "kind_of_order_is_decided_in_this_method": false}, "notes_on_the_results": {"notes": ["The free electrons' plasma energy is 1.85 eV (1.6 across c and 2.2 along c). The plasmon is given for light polarised along c, where the crystal conducts best. That polarisation's ε₁ first rises through zero at 0.69 eV, but with an ε₂ of 77 that is too damped to count as a plasmon. The lowest zero that is sharp, or has little loss, is the plasmon at 10.11 eV.", "For light polarised along c, the ε₂ of the transitions between bands is already over 1 at 0.3 eV, the lowest energy that is looked at, so no onset is given. A clear window, in which it stays under 1 just above the plasmon, is looked for only where the plasmon lies under 5 eV.", "The absorption of a small sphere of it in water has no strong, clear peak between 0.5 and 5 eV, but rises to 68 μm² per μm³ by 5 eV. The sphere's plasmon needs ε₁ near −3.5 and a small ε₂.", "From 0.81 eV to 1.53 eV, ε₁ is negative for one polarisation and positive for another, and that is the widest of several such stretches. But to count as hyperbolic it has to be larger in size than ε₂ in both, and no such range is 0.05 eV wide. Within that stretch it comes nearest at 1.05 eV, where ε is 14 + 60i across c and −14 + 59i along c.", "The remaining notes are on the crystal's structure and ground state.", "The magnetic order is undecided, since the lowest states are too close to rank with confidence. DFT often gives a metal weak moments that the real one lacks, so this one's may not be real."]}, "run_times": {"this_property": ["r²SCAN single point with independent-particle optics (24 atoms, 300 k-points, 267 empty bands, k·p interpolation between the k-points, spin-polarised): 2.7 h on 16 vCPUs (AMD EPYC)."]}}